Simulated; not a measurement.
{"property": "migration barrier of a dopant or an impurity", "host": "Ga2O3", "host_structure": "β-phase", "guest": "Ge", "defect": "interstitial Ge", "charge": 4, "unpaired_electrons": 0, "choice_of_charge": "A rough first look in r²SCAN tried the charges +4, +2 and 0. This one was taken as the lowest of those over part of the gap. It needn't be the stable one at a given Fermi level.", "definition": "The highest point of the lowest path that was found on which the guest can travel without end in at least one direction, counted from the defect's lowest form (a form is a relaxed local minimum), at a fixed charge and spin. As for diffusion in equilibrium, the path needn't pass through that form, though a guest that starts there has to get out of it first. The guest may take a host atom's site while that atom stays beside it (within 3.3 Å for the lowest form, unless the path has a lower one, and about 4.5 Å on the way, or 0.3 Å more in the larger cell). It leaves out the energy to form the defect, and any trapping at others.", "method": "Plane-wave PAW DFT in our DFT code, on the host's r²SCAN lattice, with the supercell fixed and all atoms free. Forms were relaxed from many starts and joined by climbing-image elastic bands, in r²SCAN at 420 eV, in 90 sites with one mean-value k-point. The search then went on from its low forms and hops in 240 sites with one mean-value k-point. In all it took 197 relaxations and 201 bands in r²SCAN. r²SCAN's barrier is from single points on the deciding structures, at 520 eV with 2×2×2 k-points. HSE06's adds to each of those the change from r²SCAN to HSE06 in the 90-site cell, where both relaxed the forms and the bands. HSE06 had no search of its own. The barrier has no spin polarisation. Single points at 420 eV, with the searches' k-points, then tested the lowest form and the highest saddle against r²SCAN's triplet and, if that lay under 2.5 eV above, against a start with opposite spins. Warnings about magnetism can come from those. A charged cell has a uniform background, and no correction, which would nearly cancel in a barrier. There is no zero-point, thermal, spin–orbit or added dispersion term.", "known_errors": "Against measured barriers of interstitials, r²SCAN missed 13 in covalent semiconductors, mostly silicon, by 0.11 eV on average (at worst 0.75 too low); 5 of H, Li and He in TiO₂, SnO₂ and In₂O₃ by 0.42 eV on average (at worst 1.15 too low); and 10 loosely measured ones, most in nitrides, by 0.43 eV on average (at worst 1.15 too low). HSE06 did about as well. None was of a halogen or in HfO₂, ZrO₂ or Al₂O₃, and a measured barrier can include trapping or be along a harder direction. The search can miss a lower form or path. A second one, with other random starts and twice the effort, moved 3 of 97 barriers by over 0.1 eV. VASP, on the same structures, came within 0.02 eV of 18 r²SCAN barriers of closed-shell defects in hosts with a gap, on average, and 0.11 at worst.", "doubts": ["Some of these results are doubtful; see the notes after them."], "migration_barrier_eV": {"r2SCAN": 0.88, "HSE06": 0.87}, "r2SCAN_barrier_is_for_travel": "along [0 0 1]", "directions": {"about": "These are r²SCAN's as relaxed, and those by extent count from form A. Directions and planes are in the conventional cell, and stand for their equivalents, which together may span more dimensions than one path does. All but the lowest had a lighter search, and so are upper bounds.", "r2SCAN_barriers_by_extent_of_travel_eV": {"along [0 0 1]": 0.88, "in all three dimensions": 2.57}}, "path": {"about": "Structures and energies here are r²SCAN's as relaxed, before the final single points, and energies count from form A. A letter stands for all of a form's copies by symmetry, and a hop may be taken either way. Up to five of the lowest forms are listed, with those on the path. Other atoms than those named may lie well off their sites.", "forms": {"A": {"r2SCAN_energy_eV": 0.0, "is": "Ge between the sites. Nearest to the guest are 6 O at 1.89 to 1.90 Å."}, "B": {"r2SCAN_energy_eV": 0.1, "is": "Ge on a site of Ga, with a displaced Ga atom 2.9 Å from it. Nearest to the guest are 4 O at 1.73 to 1.79 Å."}, "C": {"r2SCAN_energy_eV": 0.25, "is": "Ge between the sites. Nearest to the guest are 6 O at 1.87 to 1.90 Å."}, "D": {"r2SCAN_energy_eV": 0.27, "is": "Ge between the sites. Nearest to the guest are 4 O at 1.73 to 1.80 Å."}, "E": {"r2SCAN_energy_eV": 0.29, "is": "Ge between the sites. Nearest to the guest are 6 O at 1.79 to 2.05 Å."}, "F": {"r2SCAN_energy_eV": 0.41, "is": "Ge between the sites, with a displaced Ga atom 3.0 Å from it. Nearest to the guest are 4 O at 1.76 to 1.85 Å."}, "G": {"r2SCAN_energy_eV": 0.45, "is": "Ge between the sites. Nearest to the guest are 6 O at 1.85 to 1.99 Å."}, "H": {"r2SCAN_energy_eV": 0.47, "is": "Ge 0.4 Å from a site of Ga, with a displaced Ga atom 2.6 Å from it. Nearest to the guest are 4 O at 1.72 to 1.82 Å."}, "I": {"r2SCAN_energy_eV": 0.48, "is": "Ge between the sites, with a displaced Ga atom 2.9 Å from it. Nearest to the guest are 4 O at 1.78 to 1.89 Å and 2 O at 2.17 to 2.18 Å."}}, "hops": [{"hop": 1, "between": ["A", "I"], "largest_moves": "Ga by 1.3 Å and Ge by 0.4 Å", "r2SCAN_energies_along_it_eV": [0.0, 0.23, 0.34, 0.56, 0.48]}, {"hop": 2, "between": ["H", "I"], "largest_moves": "Ge by 1.2 Å", "r2SCAN_energies_along_it_eV": [0.47, 0.72, 0.88, 0.71, 0.56, 0.56, 0.48], "is_the_highest": true}, {"hop": 3, "between": ["F", "H"], "largest_moves": "Ge by 1.1 Å", "r2SCAN_energies_along_it_eV": [0.41, 0.45, 0.52, 0.63, 0.56, 0.47]}, {"hop": 4, "between": ["F", "G"], "largest_moves": "Ga by 1.2 Å and Ge by 0.5 Å", "r2SCAN_energies_along_it_eV": [0.41, 0.49, 0.61, 0.51, 0.42, 0.44, 0.45]}, {"hop": 5, "between": ["G", "C"], "largest_moves": "Ga by 1.1 Å", "r2SCAN_energies_along_it_eV": [0.45, 0.44, 0.42, 0.5, 0.42, 0.3, 0.25]}], "a_sequence_of_hops_that_repeats": [1, 2, 3, 4, 5, 5, 4, 3, 2, 1], "at_the_highest_saddle": "Nearest to the guest are 3 O at 1.73 to 1.83 Å and 2 O at 2.07 to 2.12 Å."}, "r2SCAN_as_relaxed_by_sites_in_the_supercell_eV": {"90": 0.99, "240": 0.88, "90, for the larger cell's form and saddle": 0.6}, "structures": {"about": "The cells are the host's r²SCAN ones. The atoms are those within 4.5 Å of the guest, in Å from it, as r²SCAN relaxed them. The saddle needn't lie beside the lowest form.", "space_group": "C2/m (12)", "conventional_cell_ang": [[12.255, 0.0, 0.0], [0.0, 3.039, 0.0], [-1.386, 0.0, 5.64]], "supercell_ang": [[13.641, 0.0, -5.64], [-2.772, 9.117, 11.281], [-2.772, -9.117, 11.281]], "lowest_form": ["Ge 0.00 0.00 0.00", "O -1.86 0.00 -0.35", "O 1.86 0.00 0.35", "O 0.33 1.37 -1.26", "O -0.33 -1.37 1.26", "O -0.33 1.37 1.26", "O 0.33 -1.37 -1.26", "Ga -2.27 -1.56 1.13", "Ga 2.27 1.56 -1.13", "Ga -2.27 1.56 1.13", "Ga 2.27 -1.56 -1.13", "Ga -2.16 0.00 -2.16", "Ga 2.16 0.00 2.16", "Ga -0.66 2.92 -1.63", "Ga -0.66 -2.92 -1.63", "Ga 0.66 -2.92 1.63", "Ga 0.66 2.92 1.63", "O -2.65 0.00 2.19", "O 2.65 0.00 -2.19", "O -2.07 -2.95 -0.37", "O 2.07 -2.95 0.37", "O -2.07 2.95 -0.37", "O 2.07 2.95 0.37", "O -1.09 0.00 -3.54", "O 1.09 0.00 3.54", "O -3.54 -1.34 -2.22", "O -3.53 1.34 -2.22", "O 3.54 -1.34 2.22", "O 3.54 1.34 2.22", "O -4.15 -1.49 0.35", "O -4.15 1.49 0.35", "O 4.15 -1.49 -0.35", "O 4.15 1.49 -0.35", "Ga -2.08 0.00 3.95", "Ga 2.08 0.00 -3.95", "Ga -4.40 0.00 -0.83", "Ga 4.40 0.00 0.83"], "highest_saddle": ["Ge 0.00 0.00 0.00", "O 0.44 1.67 -0.18", "O 0.44 -1.67 -0.18", "O -1.64 0.00 0.80", "O -0.98 0.00 -1.83", "O 1.63 0.00 1.35", "Ga -2.55 0.00 -0.85", "O 2.53 0.00 -0.95", "Ga 2.38 -1.59 0.21", "Ga 2.38 1.59 0.21", "O -0.23 -1.55 2.64", "O -0.24 1.55 2.64", "Ga 0.71 0.00 3.00", "Ga -0.71 3.10 -0.41", "Ga -0.71 -3.10 -0.41", "Ga 2.12 0.00 -2.74", "O 1.13 -1.53 -2.97", "O 1.13 1.53 -2.97", "Ga -2.12 1.59 2.38", "Ga -2.12 -1.59 2.38", "O -2.03 2.97 0.90", "O -2.02 -2.97 0.90", "Ga -0.74 1.57 -3.34", "Ga -0.74 -1.57 -3.34", "O -1.15 -3.04 -2.17", "O -1.15 3.04 -2.17", "O -3.55 1.51 -1.02", "O -3.55 -1.51 -1.02", "O 2.13 -3.02 1.63", "O 2.13 3.02 1.63", "O 2.70 -3.06 -0.95", "O 2.70 3.06 -0.95", "O -2.47 0.00 3.41", "Ga 0.79 -3.06 2.93", "Ga 0.79 3.06 2.93"]}, "notes_on_the_results": {"doubts": ["In r²SCAN a form with the displaced host atom further from the guest, or the host further rearranged, lies up to 0.1 eV below the lowest compact form. It isn't the zero here, so the barrier may be too low by that much, or the defect may break up before it travels."]}, "warnings_in_any_run_including_those_set_aside": {"cutoff_below_recommended": "The cutoff of 420 eV is below the recommended 500 eV.", "neb_end_point": "The first end point is at least 0.153 eV higher than another geometry on the same side of the energy maximum, so the barrier from this end point is underestimated.", "lost_moment": "An atom or the cell lost its initial magnetic moment."}, "run_times": ["a first look at one charge, with several r²SCAN relaxations side by side, in our DFT code (91 atoms): 173 s on 16 vCPUs (AMD EPYC).", "a stretch of the search, which is many r²SCAN relaxations and elastic bands, in our DFT code, 6 runs (91 to 241 atoms): 3,135 to 6,627 s each on 16 vCPUs (AMD EPYC).", "r²SCAN single point, in our DFT code, 2 runs (91 atoms): 16 to 20 s each on 16 vCPUs (AMD EPYC).", "r²SCAN single point, at the higher cutoff and on the finer mesh, in our DFT code, 3 runs (241 atoms): 216 to 267 s each on 16 vCPUs (AMD EPYC).", "relaxations in r²SCAN and then in HSE06, in our DFT code, 2 runs (91 atoms): 85 to 96 s each on 16 vCPUs (AMD EPYC).", "elastic bands in r²SCAN and then in HSE06, with their ends' relaxations, in our DFT code (91 atoms): 327 s on 16 vCPUs (AMD EPYC).", "HSE06 single point, in our DFT code (91 atoms): 57 s on 16 vCPUs (AMD EPYC).", "r²SCAN single points that test a closed shell against spin-polarised states, in our DFT code, 3 runs (91 to 241 atoms): 48 to 251 s each on 16 vCPUs (AMD EPYC)."]}